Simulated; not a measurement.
{"formula": "Dy2Be2GeO7", "space_group": "P-42_1m", "property": "Bader charges", "method": {"name": "r²SCAN, with Bader's analysis of the density", "program": "our DFT code", "known_error": "In our tests on ten compounds of lanthanides with 4f in the core, our DFT code's charge on the lanthanide was 0.03 to 0.08 e higher than VASP's, and no other element's differed by more."}, "notes": ["Sites are numbered by element in the order of the structure's list, and are given only where an element's atoms differ by 0.05 e or more.", "A Bader charge is not an oxidation state: in a salt it's usually smaller, and in an alloy it also counts how the atoms share the space.", "Our own script averages the atoms' charges, and gives any maximum of the density on a bond between two like atoms of a non-metal or metalloid to those atoms.", "The remaining notes are on the crystal's structure and ground state.", "Dy is calculated as trivalent, with its 4f electrons held in the core, so their moment and levels are left out. Its PAW file is pslibrary's, regenerated with an added f projector that was set by agreement with VASP.", "The gap in r²SCAN is usually too narrow, but the 4f levels that are left out, above all Pr's and Tb's, can really lie inside a wide gap, and make the real one narrower still."], "values": {"mean_charges_e": {"Dy": 2.25, "Be": 1.75, "Ge": 2.49, "O": -1.5}, "charges_of_unlike_sites_e": {"O1": -1.6, "O2": -1.55, "O3": -1.45}, "mean_basin_volumes_Å3": {"Dy": 13.3, "Be": 1.3, "Ge": 7.0, "O": 13.4}}, "structure": {"cell": {"a": 7.382, "c": 4.777}, "sites": [["Dy", "4e", 0.1582, 0.6582, 0.4945], ["Be", "4e", 0.3648, 0.8648, 0.0479], ["Ge", "2a", 0, 0, 0], ["O", "2c", 0, 0.5, 0.8145], ["O", "4e", 0.3578, 0.8578, 0.7177], ["O", "8f", 0.0811, 0.1712, 0.7832]], "relaxed_in": "r²SCAN", "starting_structure": "a measured one from the Crystallography Open Database"}, "ground_state": {"method": "r²SCAN", "program": "our DFT code", "energy_above_hull_meV_per_atom": 0, "magnetic_order_without_4f_moments": "none"}, "run_times": {"this_property": ["Our DFT code, r²SCAN single point with Bader charges (24 atoms, 144 k-points): 47 s on 4 vCPUs (AMD EPYC)."]}}